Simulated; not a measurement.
{"formula": "Fe2MnGa", "space_group": "I4/mmm", "property": "relaxed structure and ground state", "method": {"name": "r²SCAN+rVV10", "program": "dft", "in_general": "The crystal is relaxed with density functional theory in a plane-wave PAW code, using r²SCAN+rVV10, with spin. That is r²SCAN, a meta-GGA functional, with the nonlocal rVV10 term for dispersion forces. DFT starts from a learned potential's guess (PET-MAD or PET-OMat) where that lies near the starting structure, and from the starting structure too where the guess goes far. A few collinear magnetic orders are tried wherever a moment survives, and the relaxation keeps the starting symmetry unless such an order lowers it. All this is at 0 K, for perfectly ordered crystals, without zero-point energy, spin–orbit coupling or a Hubbard U.", "caveats": ["In our tests, without rVV10, r²SCAN made most magnetic metals' net moments too large, a few by over half. A weak moment can be several times too large, and even a large one may not be real.", "r²SCAN puts the magnetic metals Cr, Fe and Co too low in energy beside many of their compounds, so one that has been made can seem unstable, most of all where that element is among its competing phases. In our tests, the formation energies of CoSb, Co₂P, Zr₂Co, HfCo₂, FeGe, FeSi and Cr₃Si lay about 0.1 to 0.2 eV per atom above measured ones, but those of Pt's alloys with Cr or Fe (CrPt₃, FePt, FePt₃ and Fe₃Pt) lay about as far below."]}, "notes": ["r²SCAN puts the magnetic metals Cr, Fe and Co too low in energy beside many of their compounds, so one that has been made can seem unstable, most of all where that element is among its competing phases. In our tests, the formation energies of CoSb, Co₂P, Zr₂Co, HfCo₂, FeGe, FeSi and Cr₃Si lay about 0.1 to 0.2 eV per atom above measured ones, but those of Pt's alloys with Cr or Fe (CrPt₃, FePt, FePt₃ and Fe₃Pt) lay about as far below.", "In our tests, without rVV10, r²SCAN made most magnetic metals' net moments too large, a few by over half. A weak moment can be several times too large, and even a large one may not be real."], "caution": "Some of these results are doubtful; see the notes after them.", "structure": {"cell": {"a": 3.612, "c": 7.706}, "sites": [["Fe", "4d", 0, 0.5, 0.25], ["Mn", "2a", 0, 0, 0], ["Ga", "2b", 0, 0, 0.5]], "relaxed_in": "r²SCAN+rVV10", "starting_structure": "a calculated one from the Materials Project", "before_relaxation": {"space_group": "Fm-3m", "cell": {"a": 5.693}, "sites": [["Fe", "8c", 0.25, 0.25, 0.25], ["Mn", "4a", 0, 0, 0], ["Ga", "4b", 0.5, 0.5, 0.5]]}}, "values": {"volume_Å3_per_atom": 12.57, "density_g_per_cm3": 7.81, "formation_energy_eV_per_atom": -0.065, "cohesive_energy_eV_per_atom": 4.15, "band_gap_eV": 0.0, "magnetic_order": "antiferromagnetic", "net_spin_moment_μB_per_formula_unit": 0.0, "largest_atomic_spin_moment_μB": 3.45}, "notes_on_the_results": {"notes": ["Relaxed Fe₂MnGa: space group I4/mmm, 4 atoms in the primitive cell, 12.57 Å³ per atom, 7.81 g/cm³", "The crystal began in space group Fm-3m with 4 atoms in the primitive cell, and lost some of that symmetry.", "Neighbours: Fe has 4 Fe at 2.55 Å, 4 Mn at 2.64 Å and 4 Ga at 2.64 Å [cuboctahedron]. Mn has 4 Ga at 2.55 Å and 8 Fe at 2.64 Å [cuboctahedron]. Ga has 4 Mn at 2.55 Å and 8 Fe at 2.64 Å [cuboctahedron]. The shortest Mn–Mn distance is 3.61 Å and Ga–Ga 3.61 Å.", "Formation energy: −0.065 eV per atom, from ferromagnetic bcc Fe (space group Im-3m), antiferromagnetic δ-Mn (space group Im-3m, lower in r²SCAN+rVV10 than its usual form) and α-Ga (space group Cmce).", "Magnetism: antiferromagnetic, with no net moment. Spins are parallel out to 2.55 Å, and opposed in half of the Fe–Mn pairs at 2.64 Å and in none of the Fe–Fe pairs at 3.61 Å. The spins form (001) layers 1.9 Å apart, two up and two down. In the usual cubic axes of the undistorted crystal, they are (100) layers. The moments within atomic spheres, whose radii are about 0.4 of each atom's shortest bond and so grow with it, are Fe ±2.58, Mn ±3.45, Ga ±0.04 μB.", "This is the lowest state found from 21 collinear starts. On one structure from earlier in the search, far from the final one, rougher runs with fewer k-points give the states these energies in meV per Fe or Mn atom, by the share of pairs that are opposed: this order (half of Fe–Mn at 2.64 Å and 1/3 of Fe–Fe at 3.05 Å), −97; half of Fe–Mn at 2.64 Å and 2/3 of Fe–Fe at 3.05 Å, −4.7; parallel, 0; Fe opposed to Mn (all of Fe–Mn at 2.64 Å and none of Fe–Fe at 3.05 Å), +6.4. With each relaxed and with the full k-points, this state lies 149 meV per Fe or Mn atom below parallel spins. The list leaves out further states, from +4.6 up.", "By our own fit to the orders' energies, the couplings compete. So a non-collinear order, which this search leaves out, may be lower.", "A start with parallel spins that is relaxed from this order's structure ends 4.7 meV per Fe or Mn atom above it. So the larger difference holds a change of structure, and isn't counted as a coupling of the spins.", "Band gap (r²SCAN+rVV10): none, so it is a metal. The density of states at the Fermi level, averaged over about 0.1 eV, is 0.84 per eV per atom."], "on_the_method": {"caveats": ["By our own fit to the orders' energies, the couplings compete. So a non-collinear order, which this search leaves out, may be lower."]}}, "run_times": {"this_calculation": ["The learned potential PET-OMat, first guess at the structure, which DFT may not use (4 atoms): 9 s on 4 vCPUs (AMD EPYC).", "r²SCAN+rVV10 single point, 21 runs: from 3 s (4 atoms, 9×9×9 k-mesh, spin-polarised, light settings) to 13 s (8 atoms, 432 k-points, spin-polarised, light settings) on 4 vCPUs (AMD EPYC), summing to 2.3 min.", "r²SCAN+rVV10 single point, 2 runs (8 atoms, 968 k-points, spin-polarised): 8 to 17 s each on 16 vCPUs.", "r²SCAN+rVV10 relaxation, 2 runs (4 atoms, 9×9×9 k-mesh, spin-polarised, 6 steps): 7 to 8 s each on 4 vCPUs (AMD EPYC).", "r²SCAN+rVV10 relaxation, 7 runs (spin-polarised): from 5 s (8 atoms, 384 k-points, 2 steps) to 56 s (8 atoms, 384 k-points, 9 steps) on 16 vCPUs, summing to 3.2 min.", "r²SCAN+rVV10 single point, 4 runs (8 atoms, spin-polarised, light settings): from 10 s (432 k-points) to 18 s (256 k-points) on 4 vCPUs (AMD EPYC), summing to 54 s.", "r²SCAN+rVV10 single point with band energies (8 atoms, 968 k-points, bands at 205 k-points, spin-polarised): 13 s on 16 vCPUs (AMD EPYC).", "Together these used 76 vCPU-minutes."]}}